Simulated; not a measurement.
{"formula": "Sc3Te4", "space_group": "R3m", "property": "optical response and colour of a metal", "method": {"name": "r²SCAN+rVV10", "program": "dft", "known_error": "In our tests on 21 metals, its reflectance near 633 nm missed the measured one by 4 percentage points in the median, but by 19 to 28 in copper, TiN and AuAl₂, and in an earlier test by 38 in VN."}, "notes": ["The spectrum is that of independent particles, without local fields or spin–orbit coupling. The free electrons' damping isn't calculated, but taken as 0.1 eV. The transitions between bands are smeared by 0.1 eV, and their lifetimes, which would smooth peaks and dips, are left out.", "A reflectance is a flat surface's at normal incidence, and the colour is that of its mirror reflection in daylight. They and ε are means over polarisations. The film is free-standing and has that mean ε, and the sunlight is AM1.5G. The sphere is far smaller than the wavelength, and a value for a range is a mean over photon energy.", "Local fields would change ε most for light polarised perpendicular to its layers.", "The lowest plasmon is taken as the first energy at which ε₁ rises through zero with an ε₂ under 2, or under 5 if that zero is sharp. The strongest peak of energy loss can lie far higher. Over 8 eV ε₁ often grazes zero, so the plasmon can be many eV wide, and another zero could have counted. Its energy hasn't been tested against measurement."], "values": {"unscreened_plasma_energy_of_free_electrons_eV": 2.13, "least_unscreened_plasma_energy_over_polarisations_eV": 0.18, "polarisation_of_plasmon_and_onset": "across c", "lowest_plasmon_eV": 16.35, "interband_onset_eV": 0.42, "reflectance_percent": {"450 nm": 38, "550 nm": 37, "633 nm": 34, "650 nm": 34}, "permittivity_at_633_nm": {"ε1": 11, "ε2": 7.0}, "interband_ε2": {"0.5 eV": 2.4, "0.75 eV": 9.3, "1 eV": 8.1, "1.25 eV": 3.9, "1.5 eV": 6.2, "2 eV": 7.2, "3 eV": 11, "5 eV": 6.5}, "colour_CIELAB": {"L*": 67, "a*": -4, "b*": -3, "C*": 5}, "sunlight_absorbed_by_an_opaque_piece_percent": 66, "daylight_through_a_10_nm_film_percent": 39, "width_of_hyperbolic_range_eV": 0.22, "absorption_of_a_small_sphere_in_water_um2_per_um3": {"400 to 700 nm": 11, "700 to 1350 nm": 4.7}, "mean_interband_ε2_from_800_to_2500_nm": 6.4}, "structure": {"cell": {"a": 4.122, "c": 41.001}, "sites": [["Sc", "3a", 0, 0, 0], ["Sc", "3a", 0, 0, 0.0886], ["Sc", "3a", 0, 0, 0.5099], ["Te", "3a", 0, 0, 0.2142], ["Te", "3a", 0, 0, 0.3799], ["Te", "3a", 0, 0, 0.63], ["Te", "3a", 0, 0, 0.7976]], "relaxed_in": "r²SCAN+rVV10", "starting_structure": "a calculated one from the Materials Project"}, "ground_state": {"method": "r²SCAN+rVV10", "program": "dft", "energy_above_hull_meV_per_atom": 84, "magnetic_order": "none"}, "notes_on_the_results": {"notes": ["The free electrons' plasma energy is 2.13 eV (2.6 across c and 0.2 along c). The plasmon is given for light polarised across c, where the crystal conducts best. That polarisation's ε₁ first rises through zero at 0.70 eV, but with an ε₂ of 6.8 that is too damped to count as a plasmon. The lowest zero that is sharp, or has little loss, is the plasmon at 16.35 eV.", "Up to 8 eV, the mean ε₂ of the transitions between bands has local peaks of 11 at 0.8 eV, 13 at 2.6 eV, 9.8 at 4.4 eV and 6.9 at 6.2 eV. For light polarised across c, the ε₂ of the transitions between bands first reaches 1 at 0.42 eV. A clear window, in which it stays under 1 just above the plasmon, is looked for only where the plasmon lies under 5 eV.", "At 633 nm, depending on the polarisation, it reflects 35% across c and 31% along c, a contrast of 4 points.", "Between 0.5 and 5 eV, a small sphere of it in water absorbs with its most prominent peak at 1.08 eV, where its cross-section for each volume is 6.5 μm² per μm³ and ε is 0.12 + 8.2i for the polarisation that absorbs most. By 5 eV that cross-section has risen further, to 62. The sphere's plasmon needs ε₁ near −3.5 and a small ε₂.", "From 0.3 eV, the lowest energy that is looked at, to 0.52 eV the crystal is hyperbolic: ε₁ is negative for one polarisation and positive for another, and in both larger in size than ε₂. The loss matters least at 0.35 eV, where ε is −36 + 15i across c and 20 + 0.15i along c. Its upper end is set by the negative ε₁, and just beyond it ε is −7.2 + 7.6i across c.", "The remaining notes are on the crystal's structure and ground state.", "The crystal lies 84 meV per atom above another structure of this formula, one built by analogy with a form of Y₃Te₄, in space group Pbam."]}, "run_times": {"this_property": ["r²SCAN+rVV10 single point with independent-particle optics (7 atoms, 392 k-points, 70 empty bands, k·p interpolation between the k-points): 22 min on 4 vCPUs (AMD EPYC)."]}}